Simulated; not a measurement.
{"formula": "La2Pd4InGa3", "space_group": "P-4m2", "property": "Bader charges", "method": {"name": "r²SCAN, with Bader's analysis of the density", "program": "our DFT code", "known_error": "In our tests on over 100 crystals, our DFT code's and VASP's mean charges of an element differed by 0.01 e in the median, and by about 0.3 e at most, in perchlorates, where our DFT code's match a calculation with all the electrons."}, "notes": ["Sites are numbered by element in the order of the structure's list, and are given only where an element's atoms differ by 0.05 e or more.", "A Bader charge is not an oxidation state: in a salt it's usually smaller, and in an alloy it also counts how the atoms share the space.", "Our own script averages the atoms' charges, and gives any maximum of the density on a bond between two like atoms of a non-metal or metalloid to those atoms.", "Electrons between the atoms, as in an electride, count as an atom's unless the density has a maximum there."], "structure": {"cell": {"a": 4.45, "c": 10.295}, "sites": [["La", "2g", 0, 0.5, 0.2424], ["Pd", "1a", 0, 0, 0], ["Pd", "1b", 0.5, 0.5, 0], ["Pd", "2g", 0, 0.5, 0.6425], ["In", "1c", 0.5, 0.5, 0.5], ["Ga", "1d", 0, 0, 0.5], ["Ga", "2g", 0, 0.5, 0.8831]], "relaxed_in": "r²SCAN", "starting_structure": "a calculated one from the Alexandria database"}, "values": {"mean_charges_e": {"La": 1.62, "Pd": -0.96, "In": 0.2, "Ga": 0.13}, "charges_of_unlike_sites_e": {"Pd1": -0.81, "Pd2": -0.81, "Pd3": -1.1, "Ga1": 0.02, "Ga2": 0.18}, "mean_basin_volumes_Å3": {"La": 22.4, "Pd": 22.3, "In": 20.1, "Ga": 16.6}}, "ground_state": {"method": "r²SCAN", "program": "our DFT code", "energy_above_hull_meV_per_atom": 12, "magnetic_order": "none"}, "run_times": {"this_property": ["Our DFT code, r²SCAN single point with Bader charges (10 atoms, 432 k-points): 47 s on 4 vCPUs (AMD EPYC)."]}}